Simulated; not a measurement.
{"formula": "YRu3Si2", "space_group": "P6/mmm", "property": "surface energy and work function", "of": {"face": "(0 0 0 1)", "terminations": ["3 Ru, with YSi2 at 1.81 Å beneath it as cut", "YSi2, with 3 Ru at 1.82 Å beneath it as cut"]}, "method": {"name": "r²SCAN on a slab", "program": "dft", "known_error": "In our r²SCAN tests on four faces of Fe and Ni, work functions were 0.25 to 1.0 eV too low, and Fe's mean surface energy matched measurement; other magnets' are untested."}, "notes": ["The slab was started in the crystal's magnetic order, and no other was tried at the face.", "The surface stress is rough: in our test on one face of a metal, it went from 0.8 to 1.9 N/m with the mesh and the thickness.", "The moments are sizes, for each element's outermost atoms, however deep those lie. Each is within a sphere whose radius is about 0.4 of its atom's shortest bond, so a change in that bond at the face changes the value by that alone.", "The cut breaks 22.7 Ru–Si (2.42 Å), 22.7 Y–Ru (3.30 Å) and 3.8 Y–Y (3.63 Å) bonds per nm², for the two new faces together.", "The slab's two sides differ, so its energy and stress are their means, and any pair of numbers is in the order of the terminations.", "The slab is bare and stoichiometric. A learned potential (PET-OMat) chose its cut and starting positions, from which r²SCAN relaxed it, with its middle held. A reconstruction may have been missed, and no other thickness was tried."], "caution": "The crystal's structure or ground state is in some doubt; see the notes after the results.", "structure": {"cell": {"a": 5.52, "c": 3.63}, "sites": [["Y", "1a", 0, 0, 0], ["Ru", "3g", 0.5, 0, 0.5], ["Si", "2c", "1/3", "2/3", 0]], "relaxed_in": "r²SCAN", "starting_structure": "a calculated one from the Materials Project", "slab": {"atoms": 18, "thickness_A": 10.9, "surface_cell": {"a": 5.52, "b": 5.52, "gamma": 120.0}}}, "values": {"mean_surface_energy_J_per_m2": 2.61, "work_function_eV": [4.68, 4.12], "mean_tensile_surface_stress_averaged_over_directions_N_per_m": 1.8, "outer_atoms_move_out_from_slab_middle_A": [{"Ru": -0.08}, {"Y": -0.27, "Si": -0.02}], "moment_within_spheres_of_topmost_atoms_μB": [{"Ru": 0.81}, {"Ru": 0.06}], "their_moment_within_spheres_in_the_crystal_μB": [{"Ru": 0.34}, {"Ru": 0.34}]}, "ground_state": {"method": "r²SCAN", "program": "dft", "energy_above_hull_meV_per_atom": 113, "magnetic_order": "ferromagnetic", "kind_of_order_is_decided_in_this_method": false}, "notes_on_the_results": {"notes": ["Another cut of this face gives 2.62 J/m².", "The remaining notes are on the crystal's structure and ground state.", "The magnetic order is undecided, since the lowest states are too close to rank with confidence. DFT often gives a metal weak moments that the real one lacks, so this one's may not be real.", "The ground state leaves out spin–orbit coupling, which is strong on Ru, and can change or remove the moments, and with them the order and any gap."]}, "run_times": {"this_property": ["The learned potential PET-OMat, first guess at the structure, which DFT may not use (6 atoms): 7 s on 4 vCPUs (Intel Xeon).", "The learned potential PET-OMat, screening and relaxations of candidate slabs, 3 runs (at most 96 atoms): from 48 s (1 face) to 4.4 min (11 faces) on 16 vCPUs (AMD EPYC), summing to 6.2 min.", "r²SCAN relaxation in a fixed cell, 6 runs (spin-polarised, cell with vacuum): from 19 s (18 atoms, 49 k-points, 4 steps) to 5.1 min (60 atoms, 16 k-points, 9 steps) on 16 vCPUs (AMD EPYC), summing to 12 min.", "r²SCAN single point, 10 runs (spin-polarised): from 28 s (18 atoms, 100 k-points, cell with vacuum) to 3.0 min (60 atoms, 36 k-points, cell with vacuum) on 16 vCPUs, summing to 15 min.", "r²SCAN single point, 2 runs (6 atoms, spin-polarised): 26 s (1,800 k-points) and 84 s (2,100 k-points) on 4 vCPUs (AMD EPYC).", "Together these used 8.8 vCPU-hours.", "These runs were for 6 cuts of its faces together."]}}